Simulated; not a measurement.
{"material": "amorphous Zn₆₃Ga₃₇ oxide", "nominal_atomic_percent": {"Ga": 16.93, "O": 54.23, "Zn": 28.83}, "how_its_cells_were_made": "The learned potential PET-MAD-S 1.6 cooled 6 melts of about 99 atoms (starting temperature 2800 to 3400 K) at 62 to 74 K/ps, with its pressure corrected to DFT's, to 45% of their starting temperature, and then to 300 K in a few ps. VASP, in r²SCAN+rVV10 without spin, then relaxed each glass's atoms and volume at 0 K. Springs kept the hot anions from pairing. So fast a quench leaves more disorder than a real glass has, and the composition may really crystallise or unmix.", "cell": "Number 5 of 6. One cell's values scatter about the glass's.", "atoms_in_the_cell": {"Ga": 18, "O": 56, "Zn": 29}, "structure": {"method": "A learned potential's quench, last relaxed in r²SCAN+rVV10 by our DFT code.", "cubic_cell_side_angstrom": 10.891, "positions_angstrom": {"Ga": [[3.99, 5.24, 0.47], [7.27, 0.2, 3.24], [1.0, 0.88, 1.94], [4.79, 1.52, 7.9], [1.9, 3.04, 7.37], [4.07, 4.93, 7.51], [3.11, 10.12, 6.39], [6.44, 5.7, 5.05], [8.93, 3.57, 0.05], [7.27, 0.37, 6.42], [0.41, 4.37, 4.8], [3.63, 1.83, 0.44], [9.37, 6.68, 5.88], [0.06, 9.34, 6.17], [2.72, 6.97, 2.33], [9.53, 0.1, 10.49], [10.14, 0.98, 7.62], [6.07, 3.97, 10.19]], "O": [[4.84, 8.49, 9.64], [9.54, 4.09, 4.54], [1.73, 8.97, 6.82], [7.73, 7.43, 9.15], [8.6, 10.13, 2.47], [2.63, 1.88, 2.04], [3.75, 2.86, 7.16], [0.29, 6.09, 5.66], [1.69, 9.09, 10.07], [9.19, 1.99, 9.92], [9.16, 7.04, 4.01], [0.04, 1.56, 3.3], [1.72, 10.11, 2.07], [5.47, 10.45, 3.18], [1.32, 4.6, 3.2], [6.91, 10.1, 7.75], [2.73, 0.17, 4.8], [0.12, 9.02, 4.35], [5.71, 1.32, 6.26], [6.8, 5.04, 3.32], [7.76, 10.58, 10.72], [0.26, 6.83, 8.54], [7.77, 5.91, 6.34], [6.52, 8.16, 1.37], [5.49, 4.96, 8.67], [1.45, 3.08, 5.58], [7.58, 10.19, 4.93], [4.65, 2.74, 3.52], [7.53, 1.96, 3.4], [2.57, 6.07, 10.66], [3.69, 0.01, 7.98], [0.86, 6.98, 1.92], [9.95, 9.04, 0.15], [3.82, 5.46, 2.34], [3.49, 6.61, 7.01], [0.17, 0.85, 0.35], [5.79, 5.68, 0.36], [9.36, 4.16, 1.77], [5.67, 7.24, 4.31], [7.92, 4.3, 9.47], [6.0, 2.11, 9.15], [7.03, 2.97, 0.67], [5.1, 4.74, 5.83], [4.85, 0.48, 0.65], [4.37, 3.48, 0.18], [0.53, 2.15, 8.16], [9.48, 8.36, 6.66], [8.52, 1.61, 7.01], [2.53, 7.62, 4.06], [4.61, 9.09, 6.09], [10.85, 0.26, 6.11], [3.72, 8.12, 1.36], [0.09, 4.15, 10.66], [2.54, 1.64, 9.91], [9.94, 10.34, 8.7], [2.2, 4.66, 8.12]], "Zn": [[0.44, 7.12, 3.87], [5.86, 6.56, 2.3], [1.62, 6.84, 7.21], [5.89, 9.15, 4.64], [6.26, 7.43, 10.39], [0.34, 4.96, 1.54], [2.4, 10.7, 9.52], [4.03, 0.88, 3.31], [3.03, 3.72, 3.03], [3.95, 7.28, 5.33], [0.77, 8.83, 1.02], [9.11, 9.03, 3.91], [10.82, 8.48, 9.34], [8.17, 8.98, 0.93], [9.33, 2.59, 3.31], [8.72, 5.31, 3.2], [7.29, 5.8, 8.27], [3.19, 7.89, 10.3], [8.35, 8.97, 8.27], [5.03, 2.89, 5.4], [0.66, 2.37, 10.11], [6.35, 3.26, 2.51], [7.87, 2.54, 8.54], [1.99, 9.48, 3.81], [1.02, 1.3, 4.91], [6.57, 1.11, 10.85], [5.26, 9.18, 7.99], [1.07, 5.42, 9.55], [5.03, 9.53, 1.33]]}}, "density": {"method": "The volume that VASP's r²SCAN+rVV10 gave after the learned potential's quench.", "known_error": "It was 4% from the measured density (root mean square) in 45 oxide glasses and dense films.", "g_per_cm3": 5.2}, "thermal_conductivity": {"method": "Calculated by the harmonic theory of Allen and Feldman, in r²SCAN+rVV10 without spin, by our plane-wave PAW DFT code. That relaxed the cell's atoms again at its volume, to 0.003 eV/Å, and found its force constants by perturbation theory, at 500 eV and Γ. They were interpolated to 4×4×4 wavevectors, with the long-ranged forces of the Born charges. A mode's diffusivity sums its couplings to the others by the heat flux, and we gave that sum's delta function a Gaussian's standard deviation of 0.95 meV, which is four spacings of the lower half of the modes. The modes have Bose–Einstein statistics, and the structure is frozen at every temperature. Anharmonicity, the long free paths of sound waves, any electrons' heat and a film's interfaces are left out.", "known_error": "It usually reads low, and it failed its check on films. For about 55 bulk oxide glasses at room temperature, it gave a median 0.8 of the measured value, and 0.65 to 1.1 for eight in ten. About a quarter of those were measured as diffusivities, which we multiplied by our own heat capacities. For 19 oxide and nitride films the median was 0.8 too, but that range was 0.5 to 1.6, and it predicted the changes between one laboratory's films no better than assuming none. In–Zn and In–Ga–Zn oxides read 0.45 to 0.75, and no oxide of Hf or Zr could be checked. Other temperatures are nearly unchecked, and the cold values can be much lower still, as Si₃N₄'s was at 100 K.", "at_300_k_w_per_m_k": 0.734, "along_x_y_and_z_at_300_k_w_per_m_k": [0.743, 0.765, 0.693], "by_temperature_w_per_m_k": {"100 K": 0.459, "150 K": 0.574, "200 K": 0.648, "250 K": 0.699, "300 K": 0.734, "400 K": 0.776, "500 K": 0.8, "600 K": 0.814}}, "dielectric_response": {"method": "Perturbation theory in r²SCAN+rVV10 by our DFT code, on a shifted 2×2×2 mesh, with the ions' part from the harmonic modes at Γ. One soft mode can dominate that part in a cell.", "known_error": "These weren't themselves checked against measurements. In 356 oxide cells both constants were a median 2% above those of a method in VASP, whose static constant erred by about 25% against measured oxides. That one was 1.6 to 1.8 times too high for five of nine films with much La or Zr, and only 0.4 to 0.6 of the four highest measured constants, those of Nb₂O₅, SrTa₂O₆, LaLuO₃ and a bismuth borate.", "electronic_dielectric_constant": 3.78, "static_dielectric_constant": 11.4, "mean_born_charges_e": {"Ga": 2.81, "O": -1.98, "Zn": 2.08}}, "run_times": ["r²SCAN+rVV10 relaxation, perturbation theory with a field and Allen–Feldman sums in our DFT code (103 atoms): 636 s on 16 vCPUs (AMD EPYC)."]}